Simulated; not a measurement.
{"formula": "Mg2SnO4", "space_group": "Imma", "property": "Raman spectrum", "method": {"name": "harmonic modes at Γ, from force constants, Born charges and Raman tensors by perturbation theory in r²SCAN, with Placzek's formula for a powder's areas at 532 nm and 300 K, off resonance", "program": "The DFT code, with our own scripts for the modes, their symmetries and their areas", "known_error": "In our tests on 40 insulators, half of 110 measured Raman lines were met within 1.4%, and nine in ten within 7%; the line of largest area was the one that is measured strongest in 8 of 10 crystals (whose spectra we took from memory), and no efficiency was set against a measured one."}, "notes": ["Strongest means of largest area. Widths aren't calculated, and a narrow line may stand taller.", "Only a few kinds of bond are examined in naming a mode's motion, so it may also stretch others.", "The values leave out spin–orbit coupling.", "The remaining notes are on the crystal's structure and ground state.", "The gap in r²SCAN is typically 20 to 30% too narrow, by our tests."], "caution": "The crystal's structure or ground state is in some doubt; see the notes after the results.", "values": {"lines_allowed_by_symmetry": 15, "strongest_line_cm-1": 656, "strongest_line_percent_of_area": 47, "strongest_line_efficiency_1e-9_per_cm_per_sr": 70, "total_efficiency_1e-9_per_cm_per_sr": 150, "lines": [{"frequency_cm-1": 254, "symmetry": "B3g", "area_percent_of_strongest": 9, "kinetic_energy_and_motion": "Mg 58%, O 42%"}, {"frequency_cm-1": 260, "symmetry": "Ag", "area_percent_of_strongest": 10, "kinetic_energy_and_motion": "O 50%, Mg 50%"}, {"frequency_cm-1": 272, "symmetry": "B2g", "area_percent_of_strongest": "<1", "kinetic_energy_and_motion": "O 62%, Mg 38%"}, {"frequency_cm-1": 299, "symmetry": "B1g", "area_percent_of_strongest": 3, "kinetic_energy_and_motion": "O 100%; stretches Mg–O"}, {"frequency_cm-1": 341, "symmetry": "B2g", "area_percent_of_strongest": 1, "kinetic_energy_and_motion": "O 57%, Mg 43%"}, {"frequency_cm-1": 389, "symmetry": "Ag", "area_percent_of_strongest": 14, "kinetic_energy_and_motion": "O 64%, Mg 36%"}, {"frequency_cm-1": 399, "symmetry": "B3g", "area_percent_of_strongest": "<1", "kinetic_energy_and_motion": "O 90%; stretches Sn–O"}, {"frequency_cm-1": 403, "symmetry": "B1g", "area_percent_of_strongest": 1, "kinetic_energy_and_motion": "O 100%; stretches Sn–O"}, {"frequency_cm-1": 475, "symmetry": "B2g", "area_percent_of_strongest": 4, "kinetic_energy_and_motion": "O 86%; stretches Mg–O"}, {"frequency_cm-1": 486, "symmetry": "B3g", "area_percent_of_strongest": "<1", "kinetic_energy_and_motion": "O 70%, Mg 30%; stretches Mg–O"}, {"frequency_cm-1": 512, "symmetry": "Ag", "area_percent_of_strongest": 17, "kinetic_energy_and_motion": "O 87%; stretches Mg–O and Sn–O"}, {"frequency_cm-1": 527, "symmetry": "B2g", "area_percent_of_strongest": "<1", "kinetic_energy_and_motion": "O 95%; stretches Mg–O"}, {"frequency_cm-1": 545, "symmetry": "Ag", "area_percent_of_strongest": 47, "kinetic_energy_and_motion": "O 99%; stretches Mg–O"}, {"frequency_cm-1": 622, "symmetry": "B3g", "area_percent_of_strongest": 3, "kinetic_energy_and_motion": "O 99%; stretches Sn–O"}, {"frequency_cm-1": 656, "symmetry": "Ag", "area_percent_of_strongest": 100, "kinetic_energy_and_motion": "O 100%; stretches Sn–O and Mg–O"}], "optical_modes_by_where_symmetry_allows_them": {"Raman": "5Ag + 2B1g + 4B2g + 4B3g", "infrared": "8B1u + 6B2u + 6B3u", "neither Raman nor infrared": "4Au"}, "mean_electronic_permittivity": 3.24}, "structure": {"cell": {"a": 6.046, "b": 6.216, "c": 8.596}, "sites": [["Mg", "4c", 0.25, 0.25, 0.25], ["Mg", "4e", 0, 0.25, 0.6371], ["Sn", "4a", 0, 0, 0], ["O", "8h", 0, 0.0181, 0.2357], ["O", "8i", 0.2334, 0.25, 0.0037]], "relaxed_in": "r²SCAN", "starting_structure": "a calculated one from the Materials Project"}, "ground_state": {"method": "r²SCAN", "program": "dft", "energy_above_hull_meV_per_atom": 10, "magnetic_order": "none"}, "notes_on_the_results": {"notes": ["In the vibration at 656 cm⁻¹, with the largest move of an atom taken as 0.1 Å, the first-order changes of length include −0.03 to +0.10 Å for Mg–O (1.99 to 2.12 Å long, and changing most at 2.02) and −0.08 to −0.06 Å for Sn–O (2.03 to 2.10 Å long, and changing most at 2.03).", "For the three strongest lines, the sites with at least 15% of the kinetic energy are: O2 (54%) and O1 (46%) in the Ag line at 656 cm⁻¹; O1 (69%) and O2 (30%) in the Ag line at 545 cm⁻¹; O1 (52%) and O2 (35%) in the Ag line at 512 cm⁻¹. An element's sites are numbered in the structure's order.", "A separate calculation of its harmonic spectrum, by frozen waves, found no imaginary mode at its own wavevectors.", "The remaining notes are on the crystal's structure and ground state.", "The crystal lies 10 meV per atom above another structure of this formula, one from Alexandria in space group P4_122."]}, "run_times": {"this_property": ["r²SCAN DFPT Γ-point phonons, permittivity and Born charges with their ground state (14 atoms, 4×4×4 k-mesh, further k-points of its own for the field's response): 23 s on 16 vCPUs (AMD EPYC).", "r²SCAN DFPT Raman tensors and χ⁽²⁾ with their ground state (14 atoms, 3×3×3 k-mesh, 4×4×4 k-mesh for the density and further k-points of its own for the field's response): 21 s on 16 vCPUs (AMD EPYC).", "Together these used 12 vCPU-minutes."]}}